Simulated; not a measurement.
{"step": "Rh(EtCp)(CO)2* → Rh(cyclo[C(CHCH3)CHCHCHCH])(CO)2* + H*", "abbreviations": {"EtCp": "ethylcyclopentadienyl, C7H9"}, "face": "Rh(111)", "about": "Part of a network of reactions for the thermal atomic layer deposition of Rh on itself. The slab was cut from the crystal at rev-vdW-DF2's lattice (a = 3.811 Å), and is 6.6 Å thick, with its lowest 50% of atoms held. In rev-vdW-DF2's tests of this slab with Cl, CO and an adatom, a finer k-mesh than the energies' moved an energy of adsorption by up to 0.01 eV (0.6%), a wider cell (where the site was the same) by 0.04 eV (2.1%), and more held layers by 0.06 eV (3.0%), where the percentages are of those energies' mean size. The clean slab has no moment in rev-vdW-DF2, but r²SCAN+rVV10 has a magnetic state that is 3 meV an atom lower, which isn't used.", "method": "Plane-wave PAW DFT in our DFT code. rev-vdW-DF2 made the structures and vibrations, from starts that learned potentials proposed, and r²SCAN+rVV10, optB88-vdW and RPBE are single points on those structures. optB88-vdW is close kin to rev-vdW-DF2, so their agreement shows little, and RPBE has no dispersion, so it binds large fragments too weakly. A star marks what is adsorbed. Each fragment is alone in its cell on a clean face, where a film that grows is crowded and rough. Energies are electronic, with no zero-point energy unless they say so. The slab is Rh100, with its lowest 50 atoms held, in a cell of 1.57 nm² by 25 Å, with a dipole correction. Its k-mesh is 2×2 shifted for structures and 3×3 for energies, which are extrapolated from a Gaussian smearing of 0.2 eV. Each energy had a search for lower electronic states. rev-vdW-DF2's also tested for a magnet, and the other methods have spin only where it found one. Wavenumbers are with the slab held still, so by the reduced mass the stretch of a bond to one of its atoms is too low, by up to about half where that atom is much the lighter. Reactants and products are each at their lowest found, and apart, from runs that aren't among those timed here. For a metal complex that any cycle doses, a whole silane, H2, O2, O3 and N2O, that is only among the forms in which it lands from the gas. Free molecules and solids were relaxed in rev-vdW-DF2 too, in cells and meshes of their own, and each method has one cutoff for them and the slab. Atoms count as bonded within 1.22 times the sum of their covalent radii plus 0.1 Å, and hollows of different stacking aren't told apart.", "search": "The learned potential PET-MAD began 18 scans and 40 guesses with the bonds half made, and refined the lowest, which it also tried at 24 other places. Another learned potential climbed from 32 copies of the lowest tops. DFT tried 2 of the lowest paths, and a lower one may exist. Moves between sites and conformers are taken to be faster than the step. One calculator jumped between all these structures, which is the likely cause of any warning on its trajectory's energy.", "known_errors": ["Against 15 barriers of small molecules on Ru, Rh, Ir and NiAl, derived from measurements (three are those of functionals that match molecular beams, one of them RPBE), the mean absolute error was 0.41 eV (46% of the mean size) in rev-vdW-DF2, 0.50 (55%) in r²SCAN+rVV10, 0.35 (39%) in optB88-vdW and 0.16 (18%) in RPBE. On average rev-vdW-DF2 put the 7 from the gas 0.56 eV (77%) too low, the 5 splittings on the surface 0.29 eV (31%) too low and the 3 recombinations 0.28 eV (22%) too high. In rev-vdW-DF2, 29 differences between them of over 0.2 eV (0.87 on average) were 58% off, and 86% had the right sign. So rev-vdW-DF2 missed our pass mark (0.2 eV and 25%, with differences under 50% off and 85% right in sign). RPBE met it. Trends between faces are barely tested. No measured case had a halogen, a precursor or a large ligand, or was on Mo or a silicide.", "In all 26 whole reactions that were checked against tabulated enthalpies (of metal halides, carbonyls and RuO₄), all four methods put the way from the gaseous precursor to the film too far uphill, by a mean 1.6 to 1.9 eV a molecule (47% to 57% of the mean size). Their spread doesn't show this error, and how it's shared among the steps is unknown.", "A random 162 steps were searched again on PET-MAD alone, about three times as hard and from another seed. In rev-vdW-DF2 its top was over 0.1 eV lower (about 14% of a typical barrier) in 24, and that much higher in 11. Only 10 of the lower ones were converged saddles that lead to the products, and those were at most 0.5 eV lower.", "As a test of the program alone, VASP made r²SCAN+rVV10 single points on the same structures for 1099 steps of smaller fragments without spin. Its barriers differed from our DFT code's by a mean 0.004 eV (0.6% of their mean size), and by at most 0.03."], "outcome": "The top is a saddle that was converged on DFT's forces, with a negative curvature along its mode. DFT relaxations from its two sides gave the structures before and after it. Those could stop at 0.05 eV/Å, so either may be a shelf and no true minimum.", "top_above_the_reactants_eV": {"rev-vdW-DF2": 0.53, "r²SCAN+rVV10": 0.5, "optB88-vdW": 0.62, "RPBE": 0.83, "range": "0.33 eV, 53% of their mean size (0.12 eV without RPBE)"}, "top_above_the_free_molecule_eV": {"rev-vdW-DF2": -2.84, "r²SCAN+rVV10": -3.39, "optB88-vdW": -2.8, "RPBE": -0.52, "range": "2.87 eV, 120% of their mean size (0.59 eV without RPBE)", "signs": "agree"}, "reaction_energy_eV": {"rev-vdW-DF2": -0.81, "r²SCAN+rVV10": -1.08, "optB88-vdW": -0.56, "RPBE": 0.07, "range": "1.15 eV, 183% of their mean size (0.52 eV without RPBE)", "signs": "differ, but only by RPBE's"}, "rates": {"about": "By transition-state theory, at kT/h over the highest in free energy of the top and the two sides, with no tunnelling, diffusion or count of equivalent paths. Where two fragments meet, a constant is per site, and is to be multiplied by both coverages. The adsorbate's atoms vibrate harmonically on a rigid slab, with imaginary modes and those under 50 cm⁻¹ raised to that, which understates the entropy of what is loosely bound.", "°C": [200, 300, 400], "forward": {"rev-vdW-DF2_zero_point_change_to_the_top_eV": -0.19, "rev-vdW-DF2_prefactor_over_the_top_at_300_°C_per_s": "3.9e+12", "log10_rate_constant_per_s": {"rev-vdW-DF2": [8.9, 9.6, 10.1], "r²SCAN+rVV10": [9.3, 9.9, 10.4], "optB88-vdW": [8.0, 8.9, 9.5], "RPBE": [5.7, 7.0, 7.9], "range": [3.6, 2.9, 2.5], "range_without_RPBE": [1.3, 1.0, 0.9]}}, "backward": {"rev-vdW-DF2_zero_point_change_to_the_top_eV": 0.0, "rev-vdW-DF2_prefactor_over_the_top_at_300_°C_per_s": "1.4e+14", "log10_rate_constant_per_s": {"rev-vdW-DF2": [-0.3, 2.3, 4.1], "r²SCAN+rVV10": [-2.8, 0.2, 2.4], "optB88-vdW": [1.5, 3.8, 5.4], "RPBE": [5.9, 7.4, 8.5], "range": [8.7, 7.2, 6.1], "range_without_RPBE": [4.3, 3.6, 3.0]}}, "from_the_gas": {"about": "Of an ideal gas that is trapped at every collision, and then either leaves or takes this step, on 15 sites a nm².", "collisions_per_site_and_s_at_10_Pa": [5100.0, 4600.0, 4300.0], "log10_chance_per_collision": {"rev-vdW-DF2": [0.0, 0.0, 0.0], "r²SCAN+rVV10": [0.0, 0.0, 0.0], "optB88-vdW": [0.0, 0.0, 0.0], "RPBE": [-0.1, -0.4, -1.0], "range": [0.1, 0.4, 1.0], "range_without_RPBE": [0.0, 0.0, 0.0]}}}, "in_rev-vdW-DF2": {"apart": {"Rh(EtCp)(CO)2*": "Rh to 3 Rh; C to 1 Rh (×2)", "Rh(cyclo[C(CHCH3)CHCHCHCH])(CO)2*": "Rh to 3 Rh; C to 1 Rh (×6); C to 3 Rh", "H*": "H to 3 Rh"}, "along_the_path": {"before": {"eV_against_the_top_on_the_structures_mesh": -0.54, "parting_C6–H8_Å": 1.12, "bonded": "Rh to 3 Rh; C to 1 Rh (×2)"}, "top": {"eV_against_the_top_on_the_structures_mesh": 0.0, "parting_C6–H8_Å": 1.57, "bonded": "Rh to 3 Rh; C to 1 Rh (×3); H to 2 Rh"}, "after": {"eV_against_the_top_on_the_structures_mesh": -0.54, "parting_C6–H8_Å": 2.53, "bonded": "Rh to 3 Rh; C to 1 Rh (×3); H to 3 Rh"}}, "at_the_top": {"bonds_to_the_slab_Å": {"Rh1–Rh(s)": [2.61, 2.72, 2.73], "C6–Rh(s)": [2.39], "H8–Rh(s)": [1.68, 2.01], "C18–Rh(s)": [1.94], "C20–Rh(s)": [1.94]}, "own_bonds_Å": {"C2–C6": 1.52, "Rh1–C9": 2.44, "C6–C9": 1.46, "Rh1–C10": 2.27, "C9–C10": 1.45, "Rh1–C12": 2.23, "C10–C12": 1.43, "Rh1–C14": 2.24, "C12–C14": 1.43, "Rh1–C16": 2.35, "C9–C16": 1.44, "C14–C16": 1.43, "Rh1–C18": 2.07, "C18–O19": 1.18, "Rh1–C20": 2.08, "C20–O21": 1.18}, "bader_charge_e": -0.12, "bader_charges_e": {"Rh1": 0.41, "C2": 0.03, "C6": -0.07, "C9": -0.03, "C10": -0.1, "C12": -0.07, "C14": -0.07, "C16": -0.09, "C18": 0.83, "O19": -1.1, "C20": 0.84, "O21": -1.1}, "work_function_eV": {"clean": 5.42, "with_it": 4.71}, "d_band_centre_of_the_bonded_atoms_when_clean_eV": -1.77, "largest_move_of_a_slab_atom_Å": 0.22, "wavenumbers_cm-1": "885i 49 55 60 61 83 108 131 142 175 199 209 215 222 224 256 321 333 370 395 411 439 448 462 499 517 557 606 644 788 795 812 858 866 885 898 971 1006 1018 1036 1042 1065 1184 1223 1276 1315 1347 1356 1380 1420 1431 1442 1588 1789 1805 2917 2945 2984 2995 3098 3136 3143 3159", "structure_Å": "Rh1 0.00 0.00 2.25; C2 -1.87 4.17 3.20; H3 -2.18 4.13 4.26; H4 -0.80 4.42 3.16; H5 -2.42 4.98 2.71; C6 -2.18 2.84 2.52; H7 -3.27 2.69 2.39; H8 -1.22 3.11 1.31; C9 -1.57 1.65 3.11; C10 -0.32 1.59 3.84; H11 0.38 2.41 3.96; C12 -0.19 0.30 4.45; H13 0.61 -0.02 5.11; C14 -1.30 -0.48 4.01; H15 -1.50 -1.52 4.27; C16 -2.13 0.33 3.17; H17 -3.07 0.02 2.71; C18 2.00 0.51 2.10; O19 2.82 0.67 2.94; C20 0.54 -2.01 2.12; O21 0.82 -2.77 2.98; Rh(s) 0.27 -1.80 0.22; Rh(s) -1.10 0.56 -0.05; Rh(s) 1.67 0.60 0.19; Rh(s) -2.41 2.89 0.15; Rh(s) 0.31 2.93 0.03"}}, "notes": ["Whatever has over nine atoms other than H is in a wider cell than the rest. Each energy is taken against its own cell's clean slab."], "doubts": ["Some of these results are doubtful; see the notes after them."], "notes_on_the_results": {"doubts": ["Rh(cyclo[C(CHCH3)CHCHCHCH])(CO)2* has a ligand that touches its Rh only by another atom than the usual C, which is 2.74 Å away.", "Rh(cyclo[C(CHCH3)CHCHCHCH])(CO)2* has a ring that lies on the slab, and holds its Rh by only one carbon, so it's well on the way to splitting.", "On PET-MAD the molecule broke as it landed in 13 of 112 tries, so it probably also has a faster way to split than this one."]}, "run_times": ["a search for a fragment's poses with the learned potential PET-MAD (121 atoms): 2,122 s on 16 vCPUs (AMD EPYC).", "a search for a step's saddles with the learned potential PET-MAD (121 atoms): 1,631 s on 16 vCPUs (AMD EPYC).", "rev-vdW-DF2 search for a saddle and its ends in our DFT code, with the learned potential PET-MAD choosing the steps (121 atoms): 1,977 s on 16 vCPUs (Intel Xeon).", "rev-vdW-DF2 relaxation of a slab in our DFT code (100 atoms): 59 s on 16 vCPUs (AMD EPYC).", "rev-vdW-DF2 single point on a slab in our DFT code, with a search for lower electronic states, 3 runs (100 to 121 atoms): 37 to 938 s each on 16 vCPUs (AMD EPYC).", "r²SCAN+rVV10 single point on a slab in our DFT code, with a search for lower electronic states, 2 runs (100 to 121 atoms): 352 to 608 s each on 16 vCPUs (AMD EPYC, Intel Xeon).", "optB88-vdW single point on a slab in our DFT code, with a search for lower electronic states, 2 runs (100 to 121 atoms): 75 to 184 s each on 16 vCPUs (AMD EPYC, Intel Xeon).", "RPBE single point on a slab in our DFT code, with a search for lower electronic states, 2 runs (100 to 121 atoms): 57 to 91 s each on 16 vCPUs (AMD EPYC).", "searches for saddles and their ends with a learned potential, and not DFT (121 atoms): 10 s on one shared H100.", "rev-vdW-DF2 force constants of an adsorbate by finite differences in our DFT code, 4 runs (121 atoms): 1,075 to 1,812 s each on 16 vCPUs (AMD EPYC)."]}